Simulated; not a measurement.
{"material": "amorphous Ta₀.₆Hf₀.₄O₂.₃ on monolayer MoS₂", "family": "amorphous insulators on monolayer channels", "design": {"channel": "MoS2", "host": "Ta", "guest": "Hf", "share": 0.4, "nitrogen": 0}, "what": "one cell of amorphous Ta₀.₆Hf₀.₄O₂.₃", "formula": "Hf12Ta18O69", "method": "Quenched from the melt with the learned potential PET-MAD, which also gave the vibrations, and relaxed with its cell in r²SCAN (our DFT code). The gap with vibrations is from one snapshot, so its difference from the gap at rest is noisy. A gap is at Γ. It passes over one filled level for every 20 anions, and up to as many empty ones that are spread over fewer than ten atoms. The optical permittivity is from r²SCAN in VASP.", "check_against_measurements": {"summary": "This method failed its check, against 20 barriers for holes by photoemission on MoS₂ and WS₂ of one or more layers. A change of insulator was 1.31 eV off (root mean square), where 0.5 was allowed and predicting no change gives 1.28. The values were 1.0 eV off, and the worst, one each of TiO₂ and ZnO, 2.5 eV. Three changes of channel on silica were 0.95 eV off, against 0.57. Six conduction edges by internal photoemission were from 0.4 eV too low to 1.4 eV too high. These figures are from before hydrogen was tethered to the anions in the melt. The channel's gap, which the barrier for electrons subtracts, is unchecked, as are the density, the permittivity and the bonds.", "properties": {}}, "caveats": ["By our own rule, a cell is partly crystallised if its cations' strongest Bragg peak is over half a perfect crystal's. Glassy ones have 0.15 to 0.4 of it, and some lie between.", "The hybrid's gaps of these glasses can miss those of real films by about 2 eV either way. Silica's is 9.9 eV against a measured 8.9 (Afanas'ev and Stesmans, 2000)."], "quench_ps": 14.1, "partly_crystallised": false, "density_g_cm3": 7.908, "optical_permittivity_zz": 4.193, "gap_ev": {"r2scan": 4.177, "hse06": 5.269, "dielectric_dependent_pbe0": 5.93, "dielectric_dependent_pbe0_with_vibrations": 5.632}, "cations": {"Hf": {"anions_around": 6.333, "median_bond_angstrom": 2.097}, "Ta": {"anions_around": 5.611, "median_bond_angstrom": 1.958}}, "largest_force_left_ev_angstrom": 0.017, "structure_from_learned_potential": {"lattice_angstrom": [[11.138, 0.0, 0.0], [0.0, 11.138, 0.0], [0.0, 0.0, 11.138]], "sites_fractional": [["O", 0.3268, 0.5039, 0.8553], ["Hf", 0.1266, 0.0373, 0.4541], ["Ta", 0.2021, 0.12, 0.7507], ["O", 0.0702, 0.8758, 0.0493], ["O", 0.9384, 0.0376, 0.4472], ["O", 0.7947, 0.8333, 0.8657], ["O", 0.487, 0.7267, 0.159], ["Hf", 0.6528, 0.4947, 0.8064], ["O", 0.9622, 0.423, 0.278], ["O", 0.1816, 0.9438, 0.721], ["Ta", 0.4603, 0.0079, 0.4571], ["O", 0.64, 0.3712, 0.3931], ["O", 0.7823, 0.5538, 0.1671], ["O", 0.5389, 0.9555, 0.593], ["O", 0.3209, 0.2207, 0.6931], ["Ta", 0.1417, 0.7876, 0.6653], ["O", 0.643, 0.0188, 0.8544], ["O", 0.5154, 0.5929, 0.9411], ["Ta", 0.8823, 0.687, 0.8607], ["O", 0.3418, 0.3216, 0.0065], ["O", 0.4828, 0.3623, 0.5584], ["Ta", 0.7707, 0.7044, 0.4428], ["O", 0.2772, 0.0811, 0.8935], ["O", 0.1179, 0.8529, 0.5074], ["Ta", 0.0476, 0.0193, 0.1336], ["O", 0.7822, 0.1479, 0.9728], ["O", 0.1738, 0.1877, 0.3815], ["O", 0.5001, 0.5543, 0.7151], ["Ta", 0.5538, 0.1561, 0.1784], ["O", 0.9465, 0.3989, 0.0261], ["Hf", 0.5917, 0.8623, 0.2355], ["O", 0.4875, 0.0269, 0.2782], ["O", 0.0187, 0.758, 0.7817], ["O", 0.0213, 0.141, 0.0134], ["O", 0.283, 0.5695, 0.1125], ["O", 0.0836, 0.9457, 0.2952], ["O", 0.8637, 0.9941, 0.1511], ["Ta", 0.1611, 0.5168, 0.5034], ["O", 0.534, 0.3501, 0.8324], ["O", 0.7053, 0.1828, 0.2385], ["O", 0.5178, 0.1683, 0.4662], ["Ta", 0.8245, 0.0748, 0.3163], ["Hf", 0.9271, 0.2674, 0.9004], ["O", 0.0486, 0.6448, 0.2016], ["O", 0.4524, 0.833, 0.3758], ["Ta", 0.8849, 0.1112, 0.6058], ["Hf", 0.1621, 0.7166, 0.0565], ["O", 0.749, 0.3418, 0.8734], ["Ta", 0.4045, 0.6763, 0.8111], ["O", 0.201, 0.4205, 0.3646], ["O", 0.5253, 0.7896, 0.795], ["Ta", 0.4774, 0.3768, 0.3852], ["O", 0.8056, 0.9732, 0.6461], ["O", 0.9899, 0.6376, 0.9877], ["Ta", 0.9383, 0.5181, 0.1408], ["O", 0.5453, 0.2012, 0.0151], ["O", 0.6356, 0.1889, 0.6949], ["O", 0.5276, 0.4746, 0.1272], ["O", 0.6593, 0.7014, 0.3174], ["O", 0.0708, 0.6381, 0.5888], ["Ta", 0.3923, 0.4786, 0.0244], ["Hf", 0.6339, 0.625, 0.0914], ["O", 0.7005, 0.4221, 0.643], ["Ta", 0.6552, 0.27, 0.5491], ["O", 0.6043, 0.9981, 0.1031], ["Hf", 0.7479, 0.9592, 0.0026], ["O", 0.7246, 0.9383, 0.3349], ["Ta", 0.0912, 0.307, 0.2913], ["Hf", 0.3921, 0.3907, 0.7203], ["O", 0.2341, 0.7828, 0.2102], ["Hf", 0.6559, 0.8907, 0.7102], ["Hf", 0.0865, 0.7674, 0.3375], ["Ta", 0.8861, 0.4485, 0.6221], ["O", 0.8265, 0.5899, 0.7327], ["O", 0.1502, 0.3212, 0.1426], ["O", 0.8943, 0.1511, 0.7668], ["O", 0.2705, 0.4686, 0.6118], ["Hf", 0.2063, 0.2041, 0.0092], ["O", 0.3034, 0.0176, 0.5001], ["O", 0.294, 0.717, 0.6816], ["Ta", 0.6456, 0.2001, 0.8744], ["O", 0.746, 0.1383, 0.468], ["O", 0.4339, 0.5332, 0.3587], ["O", 0.9699, 0.1667, 0.2577], ["O", 0.9138, 0.7668, 0.3834], ["Hf", 0.3703, 0.6926, 0.2928], ["O", 0.0251, 0.4146, 0.5226], ["O", 0.7058, 0.7654, 0.5846], ["O", 0.8421, 0.2851, 0.5717], ["O", 0.447, 0.2705, 0.2517], ["O", 0.8247, 0.5555, 0.4873], ["O", 0.1176, 0.2389, 0.8417], ["O", 0.2871, 0.7326, 0.9266], ["O", 0.953, 0.3971, 0.7641], ["O", 0.2188, 0.656, 0.4048], ["O", 0.0674, 0.1143, 0.6139], ["O", 0.7018, 0.7993, 0.0924], ["O", 0.7418, 0.5987, 0.9377], ["O", 0.2058, 0.0792, 0.1372]]}, "structure_after_r2scan": {"lattice_angstrom": [[10.878, -0.048, -0.193], [-0.048, 11.296, -0.201], [-0.193, -0.201, 11.12]], "sites_fractional": [["O", 0.3267, 0.5113, 0.8558], ["Hf", 0.122, 0.0336, 0.467], ["Ta", 0.2021, 0.1204, 0.7618], ["O", 0.0692, 0.8736, 0.0305], ["O", 0.932, 0.0389, 0.4418], ["O", 0.8022, 0.833, 0.8654], ["O", 0.486, 0.7228, 0.1488], ["Hf", 0.6558, 0.4925, 0.8136], ["O", 0.0246, 0.4684, 0.2824], ["O", 0.1883, 0.9482, 0.7208], ["Ta", 0.4617, 0.9999, 0.4495], ["O", 0.6162, 0.3605, 0.4009], ["O", 0.801, 0.5393, 0.166], ["O", 0.5431, 0.9541, 0.5892], ["O", 0.3111, 0.2237, 0.6976], ["Ta", 0.145, 0.7901, 0.6666], ["O", 0.6462, 0.019, 0.8457], ["O", 0.5267, 0.5963, 0.9414], ["Ta", 0.8889, 0.6868, 0.8592], ["O", 0.3274, 0.3352, 0.0125], ["O", 0.4628, 0.3606, 0.5576], ["Ta", 0.7697, 0.6918, 0.4319], ["O", 0.2848, 0.0932, 0.9048], ["O", 0.1131, 0.8513, 0.5093], ["Ta", 0.0589, 0.0062, 0.1293], ["O", 0.7809, 0.1495, 0.9765], ["O", 0.1622, 0.1865, 0.4073], ["O", 0.5021, 0.5511, 0.7157], ["Ta", 0.535, 0.1528, 0.1709], ["O", 0.982, 0.3922, 0.0311], ["Hf", 0.585, 0.8665, 0.2187], ["O", 0.4767, 0.0232, 0.2676], ["O", 0.0301, 0.7587, 0.7852], ["O", 0.0189, 0.1358, 0.0265], ["O", 0.2843, 0.5759, 0.115], ["O", 0.0838, 0.9492, 0.2951], ["O", 0.8699, 0.0053, 0.1584], ["Ta", 0.1609, 0.5196, 0.5], ["O", 0.5268, 0.3578, 0.8425], ["O", 0.6869, 0.1808, 0.241], ["O", 0.5035, 0.1615, 0.4664], ["Ta", 0.8137, 0.0784, 0.3155], ["Hf", 0.9225, 0.2646, 0.9089], ["O", 0.0414, 0.6744, 0.1855], ["O", 0.462, 0.8296, 0.3669], ["Ta", 0.874, 0.1093, 0.6053], ["Hf", 0.1723, 0.7218, 0.0491], ["O", 0.7473, 0.3444, 0.8864], ["Ta", 0.4152, 0.6767, 0.8109], ["O", 0.251, 0.4004, 0.3942], ["O", 0.5404, 0.7856, 0.7935], ["Ta", 0.4378, 0.3799, 0.3843], ["O", 0.8173, 0.9646, 0.6478], ["O", 0.009, 0.6257, 0.9762], ["Ta", 0.962, 0.5241, 0.1347], ["O", 0.5349, 0.1963, 0.0066], ["O", 0.6174, 0.1984, 0.6963], ["O", 0.537, 0.4774, 0.1212], ["O", 0.6653, 0.6931, 0.2929], ["O", 0.072, 0.6399, 0.5831], ["Ta", 0.3946, 0.4852, 0.021], ["Hf", 0.6491, 0.6255, 0.1005], ["O", 0.6997, 0.4183, 0.6486], ["Ta", 0.6405, 0.2693, 0.5407], ["O", 0.5957, 0.9969, 0.0907], ["Hf", 0.7447, 0.9626, 0.9971], ["O", 0.7168, 0.939, 0.328], ["Ta", 0.0807, 0.306, 0.3226], ["Hf", 0.3858, 0.3918, 0.7196], ["O", 0.2391, 0.7899, 0.2099], ["Hf", 0.6618, 0.8851, 0.702], ["Hf", 0.09, 0.7712, 0.3355], ["Ta", 0.8817, 0.442, 0.6179], ["O", 0.8305, 0.5926, 0.728], ["O", 0.156, 0.2902, 0.1821], ["O", 0.8688, 0.1658, 0.7632], ["O", 0.2597, 0.4845, 0.626], ["Hf", 0.2013, 0.207, 0.0244], ["O", 0.3028, 0.001, 0.4915], ["O", 0.3006, 0.7236, 0.6815], ["Ta", 0.6403, 0.2017, 0.8709], ["O", 0.7302, 0.125, 0.4758], ["O", 0.445, 0.5375, 0.3524], ["O", 0.9374, 0.2116, 0.2914], ["O", 0.9151, 0.7569, 0.3834], ["Hf", 0.375, 0.6879, 0.2838], ["O", 0.0285, 0.4063, 0.5068], ["O", 0.7046, 0.7621, 0.5689], ["O", 0.8345, 0.2838, 0.5587], ["O", 0.4339, 0.2701, 0.2456], ["O", 0.8196, 0.546, 0.481], ["O", 0.108, 0.2318, 0.8533], ["O", 0.3019, 0.7376, 0.9281], ["O", 0.9488, 0.3939, 0.7601], ["O", 0.2174, 0.6482, 0.3924], ["O", 0.0573, 0.111, 0.6252], ["O", 0.7048, 0.804, 0.086], ["O", 0.7575, 0.5999, 0.9421], ["O", 0.2184, 0.0672, 0.1329]]}, "run_times": ["r²SCAN and HSE06 on the channel in our DFT code, 2 runs (3 to 12 atoms): 8 to 30 s each on 16 vCPUs (AMD EPYC, Intel Xeon).", "melt, quench and vibrations of the glass with PET-MAD, 6 runs (99 atoms): 2,014 to 2,420 s each on 4 vCPUs (AMD EPYC).", "r²SCAN relaxation of the glass in our DFT code, 6 runs (99 atoms): 110 to 450 s each on 16 vCPUs (AMD EPYC, Intel Xeon).", "levels of the glass in our DFT code, once with HSE06 and twice with dielectric-dependent PBE0, 6 runs (99 atoms): 310 to 580 s each on 16 vCPUs (AMD EPYC, Intel Xeon).", "melt and quench of the film with PET-MAD, 16 runs (121 atoms): 1,759 to 2,041 s each on 4 vCPUs (AMD EPYC).", "relaxation of the sheet on the film with PET-MAD and D3, 16 runs (157 atoms): 407 to 778 s each on 4 vCPUs (AMD EPYC, Intel Xeon).", "r²SCAN+rVV10 relaxation of the stack in our DFT code, 16 runs (157 atoms): 81 to 252 s each on 16 vCPUs (AMD EPYC, Intel Xeon)."]}